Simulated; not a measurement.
{"formula": "TlSn2VCl8", "space_group": "P-1", "property": "effective masses", "method": {"name": "r²SCAN+U+rVV10 without spin–orbit coupling or phonons, as the bare bands' conductivity masses, averaged over each edge's carriers at 300 K", "program": "The DFT code and BoltzTraP2 26.3.1"}, "notes": ["A carrier's mass is the harmonic mean over directions.", "The distance to the next band is the least at one k-point, among the states within 0.1 eV of the edge.", "A density-of-states mass is that of one band with both spins which would hold as many carriers.", "The moments are held in their order, which a real crystal may have lost at 300 K. Another order, even of nearly the same energy, can halve or double a heavy mass.", "Values are capped at 50 mₑ. A heavier mass is only rough, and the interpolation's noise can make it far too light.", "These masses can depend strongly on the U, and with the same U two codes differed by a quarter in one of our tests. Real carriers in such a crystal may hop as small polarons, which are left out.", "Coordinates of k are in the reciprocal axes of the conventional cell.", "The remaining notes are on the crystal's structure and ground state.", "In our tests on five chlorides and bromides, the gap in r²SCAN with a U was up to 1.5 eV too narrow.", "r²SCAN+U+rVV10 can choose the wrong magnetic order, or give one to a crystal that really has none."], "caution": "Some of these results are doubtful; see the notes after them.", "values": {"electron_mass_mₑ": 6.8, "electron_masses_by_direction_mₑ": {"along b": 2.6, "at 7° from c": 22, "at 7° from the normal to the bc plane": "over 50"}, "electron_density_of_states_mass_mₑ": 4.5, "effective_density_of_conduction_states_at_300_K_per_cm3": 2.4e+20, "conduction_bottom_at": "zone-boundary point k = (0, 0, 0.5)", "distance_to_the_next_conduction_band_of_its_spin_eV": 1.26, "distance_to_the_conduction_bottom_of_the_other_spin_eV": 1.22, "hole_mass_mₑ": 3.9, "hole_masses_by_direction_mₑ": {"at 22° from [111]": 2.4, "at 12° from [01−1]": 4.2, "at 17° from a": 8.6}, "hole_density_of_states_mass_mₑ": 3.7, "effective_density_of_valence_states_at_300_K_per_cm3": 1.8e+20, "valence_top_at": "near k = (0.46, −0.45, 0.22)", "distance_to_the_next_valence_band_of_its_spin_eV": 0.15, "distance_to_the_valence_top_of_the_other_spin_eV": 0.22}, "structure": {"cell": {"a": 6.403, "b": 6.46, "c": 8.255, "alpha": 90.77, "beta": 108.57, "gamma": 97.22}, "sites": [["Tl", "1a", 0, 0, 0], ["Sn", "2i", 0.3625, 0.4553, 0.7318], ["V", "1b", 0, 0, 0.5], ["Cl", "2i", 0.0991, 0.7056, 0.3847], ["Cl", "2i", 0.2141, 0.2158, 0.3686], ["Cl", "2i", 0.2508, 0.5504, 0.9983], ["Cl", "2i", 0.3309, 0.0419, 0.7626]], "relaxed_in": "r²SCAN+U+rVV10 (U = 1 eV on V)", "starting_structure": "a calculated one from the Alexandria database"}, "ground_state": {"method": "r²SCAN+U+rVV10", "program": "dft", "energy_above_hull_meV_per_atom": 45, "magnetic_order": "ferromagnetic", "kind_of_order_is_decided_in_this_method": false}, "notes_on_the_results": {"notes": ["Electrons, whose edge lies at the zone-boundary point k = (0, 0, 0.5): 2.65 mₑ along b, 21.5 at 7° from c and 65 at 7° from the normal to the bc plane, with a harmonic mean of 6.83. Their density-of-states mass, that of one band with both spins which would hold as many carriers as all their valleys do, is 4.51 mₑ. At the edge's own wavevector, the next band of its spin lies 1.58 eV higher. Among the states within 0.1 eV of the edge, that vertical distance falls to about 1.26 eV. The other spin's edge lies about 1.22 eV higher.", "The gap of these bands, 1.28 eV, is well under HSE06's, 2.38, but HSE06 can overstate the gaps of such compounds, so either may be the nearer.", "The remaining notes are on the crystal's structure and ground state.", "The crystal's relaxation moved far from the starting structure.", "The magnetic order is undecided, since the lowest states are too close to rank with confidence.", "The gap depends on the order: in r²SCAN+U+rVV10 and on the same k-points, another state, with opposed spins and no net moment, has a gap that is 0.13 eV wider."], "on_the_method": {"known_error": "We have no test on magnets or on bands as narrow as its electrons' and holes', whose masses depend strongly on the functional and the U, and whose real carriers often hop as small polarons."}}, "run_times": {"this_property": ["r²SCAN+U+rVV10 single point with band energies, 6 runs (12 atoms, 144 k-points, spin-polarised): from 25 s (bands at 1 k-point) to 73 s (bands at 311 k-points) on 16 vCPUs (Intel Xeon), summing to 5.0 min.", "BoltzTraP2, band interpolation and Boltzmann transport (12 atoms, 5 bands, 548 irreducible k-points): 7 s on 4 vCPUs (AMD EPYC).", "Together these used 80 vCPU-minutes."]}}